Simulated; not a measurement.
{"formula": "BaAl2Sn2", "space_group": "Pnma", "property": "relaxed structure and formation energy", "method": {"name": "r²SCAN", "program": "dft", "known_error": "On alloys and other crystals with few anions or none in our tests, it missed measured formation enthalpies by 0.05 eV per atom and volumes by 1.5% on average. Its competing phases and elements may have used any of our builds. Put on one zero, their energies agreed within 0.13 meV per atom in nine of ten, but about one magnetic run in fifty ended in another state."}, "notes": ["A learned potential took the relaxation's first steps, and DFT finished it. No distortion of lower symmetry was looked for, except any that an order of spins or orbitals brings, so the crystal may be unstable against one.", "The values with spin–orbit coupling rest on a further run, with no atom moved. All the others leave it out.", "The hull is built from a list of measured and predicted phases of these elements, in the same method. Most of those were relaxed by a learned potential and then loosely by DFT, which in a few left the potential's cell as it was.", "The states at the Fermi level are averaged over about 0.1 eV.", "A label such as Al1 counts that element's sites, in the structure's order.", "The formation energy is relative to bcc Ba, fcc Al and grey Sn.", "r²SCAN puts grey tin, the reference for Sn, about 0.1 eV per atom too far below white tin, the metal (against the real difference in Mehl et al., arXiv:2010.07168). So a metal's formation energy can be about 0.1 eV too high for each Sn atom, as our fit to measured intermetallics also finds, with a wide scatter. That changes its energy above the hull only where elemental Sn is a competing phase."], "caution": "Some of these results are doubtful; see the notes after them.", "structure": {"cell": {"a": 10.734, "b": 4.608, "c": 11.762}, "sites": [["Ba", "4c", 0.2456, 0.25, 0.1762], ["Al", "4c", 0.0445, 0.25, 0.8758], ["Al", "4c", 0.101, 0.25, 0.454], ["Sn", "4c", 0.3568, 0.25, 0.4601], ["Sn", "4c", 0.471, 0.25, 0.8438]], "relaxed_in": "r²SCAN", "before_relaxation": {"source": "a guess, made by putting other elements into another crystal's structure, and relaxing or resizing it with learned potentials", "space_group": "Pnma", "cell": {"a": 10.73, "b": 4.622, "c": 11.669}, "sites": [["Ba", "4c", 0.2453, 0.25, 0.1701], ["Al", "4c", 0.0426, 0.25, 0.8756], ["Al", "4c", 0.1057, 0.25, 0.4522], ["Sn", "4c", 0.3596, 0.25, 0.4563], ["Sn", "4c", 0.4718, 0.25, 0.8461]]}}, "values": {"formation_energy_eV_per_atom": -0.384, "energy_above_hull_meV_per_atom": 33, "cohesive_energy_eV_per_atom": 3.53, "band_gap_eV": 0.0, "states_at_fermi_level_per_eV_per_atom": 0.14, "unenhanced_sommerfeld_coefficient_mJ_per_K2_per_mol_of_atoms": 0.34, "density_g_per_cm3": 4.89, "volume_Å3_per_atom": 29.09, "magnetic_order": "none", "formation_energy_with_spin_orbit_eV_per_atom": -0.386, "band_gap_with_spin_orbit_eV": 0.0, "states_at_fermi_level_with_spin_orbit_per_eV_per_atom": 0.14, "dimensions_of_bonding": 3, "is_polar": false, "nearest_neighbours_Å": {"Al–Sn": 2.7, "Ba–Sn": 3.55}, "neighbours": {"Ba": "7 Sn (1 at 3.55, 2 at 3.60 and 4 at 3.82 Å) and 9 Al at 3.62 to 4.14 Å [2 more Sn at 4.47 to 4.60 Å]", "Al1": "4 Sn (1 at 2.70, 2 at 2.72 and 1 at 2.79 Å), 2 Al at 3.84 Å and 4 Ba (2 at 3.92 and 2 at 3.99 Å)", "Al2": "4 Sn (3 at 2.75 and 1 at 2.76 Å), 2 Al at 3.34 Å and 4 Ba (1 at 3.62, 2 at 3.85 and 1 at 4.11 Å)", "Sn1": "4 Al (2 at 2.72, 1 at 2.75 and 1 at 2.79 Å) and 3 Ba (1 at 3.55 and 2 at 3.60 Å)", "Sn2": "4 Al (1 at 2.70, 2 at 2.75 and 1 at 2.76 Å) and 4 Ba at 3.82 Å"}, "shortest_distances_of_other_pairs_Å": {"Sn–Sn": 3.96}, "lowest_mixture_of_other_formulas": [{"formula": "BaSn2", "space_group": "P-3m1", "share_of_atoms": 0.6, "formation_energy_eV_per_atom": -0.696, "structure_is_from": "the Materials Project"}, {"formula": "Al", "share_of_atoms": 0.4}], "energy_above_that_mixture_meV_per_atom": 33}, "notes_on_the_results": {"notes": ["Learned potentials relaxed some other structures of this formula and put them higher, and DFT didn't calculate them, so one may still be lower. The nearest is in space group I4/mmm, and is estimated to lie about 40 meV per atom higher.", "The relaxed crystal is itself among the listed phases, one built by analogy with a form of BaAl₂Ge₂.", "No moments survive from a start with parallel spins.", "It has no gap, as the valence and conduction bands overlap, by at least 0.44 eV.", "With spin–orbit coupling it has no gap, as the valence and conduction bands overlap by at least 0.43 eV. Without it there is none, as they overlap by at least 0.44 eV. The two overlaps come from different k-points, so a change in them needn't all be the coupling's."]}, "run_times": {"relaxation_and_ground_state": ["The learned potential PET-MAD, first guess at the structure, which DFT may not use (20 atoms): 16 s on 4 vCPUs (AMD EPYC).", "r²SCAN single point, 2 runs (20 atoms): 30 s (72 k-points, light settings) and 33 s (20 k-points, spin-polarised) on 4 vCPUs (Intel Xeon).", "r²SCAN single point, 2 runs (20 atoms): 14 s (72 k-points, spin-polarised, light settings) and 27 s (192 k-points) on 16 vCPUs (Intel Xeon).", "r²SCAN relaxation (20 atoms, 72 k-points, 6 steps): 17 s on 16 vCPUs (Intel Xeon).", "r²SCAN single point with band energies, 3 runs (20 atoms, 84 k-points): from 22 s (bands at 43 k-points) to 42 s (bands at 108 k-points) on 16 vCPUs (Intel Xeon), summing to 89 s.", "r²SCAN single point with density of states (20 atoms, 32 k-points, 256-point k-mesh for the density of states): 20 s on 16 vCPUs (Intel Xeon).", "r²SCAN+SOC single point with density of states (20 atoms, 32 k-points, 256-point k-mesh for the density of states): 1.9 min on 16 vCPUs (Intel Xeon).", "r²SCAN+SOC single point with band energies (20 atoms, 32 k-points, bands at 15 k-points): 34 s on 16 vCPUs (Intel Xeon).", "Together these used 90 vCPU-minutes."]}}